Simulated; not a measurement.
{"formula": "CuInS2", "space_group": "P-4m2", "property": "point defect", "of": {"defect": "S vacancy"}, "method": {"name": "DD-RSH-CAM supercell at one k-point, with the atoms relaxed from where r²SCAN left them after a search in PBEsol, and corrected for its size, with r²SCAN's changes of energy in a larger supercell of 96 atoms", "program": "VASP 6.6.1, with our DFT code for the band gap and the permittivities, and pydefect 0.10.1 for the correction", "known_error": "Seven anion vacancies' levels were 0.2 eV from measured ones on average; those tests had no larger supercell and no relaxation in the hybrid."}, "notes": ["The remaining notes are on the crystal's structure and ground state.", "r²SCAN puts Cu's and Ag's filled d levels too high, so such a compound's gap is typically 0.6 to 1.1 eV too narrow, and can close."], "caution": "Some of these results are doubtful; see the notes after them.", "structure": {"cell": {"a": 3.932, "c": 5.49}, "sites": [["Cu", "1a", 0, 0, 0], ["In", "1c", 0.5, 0.5, 0.5], ["S", "2g", 0, 0.5, 0.2222]], "relaxed_in": "r²SCAN", "starting_structure": "a calculated one from the Open Quantum Materials Database"}, "values": {"host_band_gap_eV": 1.68, "stable_charges": [0], "transition_levels": []}, "ground_state": {"method": "r²SCAN", "program": "our DFT code", "energy_above_hull_meV_per_atom": 0, "magnetic_order": "none"}, "notes_on_the_results": {"notes": ["Charges from +2 to −2 were calculated, in a supercell of 48 atoms whose images lie 10.4 Å apart. There, at one mean-value k-point, away from Γ, VASP relaxed twelve defect structures with PBEsol, and then, with r²SCAN, the best at each charge that the defect held. A relaxation stops, often at its first step in the second functional, once it is predicted to gain under 4 meV more in the first or 8 meV in the second, and that gain is counted. One that runs out of steps may have up to 50 meV left. The size correction (after Kumagai and Oba) uses a static permittivity of 11.7 to 12.3 by axis. Across a direct gap of only 0.32 eV that permittivity may be too large, and so the correction too small.", "VASP then relaxed the perfect cell and three of the defect's structures in DD-RSH-CAM, on the same lattice. The perfect cell's atoms moved by up to 0.08 Å, which gained 0.32 eV, and the defect's structures were given the same moves beforehand. The valence-band top is the perfect cell's highest level, moved by r²SCAN's step from its k-point to the true top. The gap of 1.68 eV is DD-RSH-CAM's by our DFT code on r²SCAN's structure, plus the 0.11 eV by which relaxing widened it at the cell's k-point. DD-RSH-CAM's share of exact exchange falls from 100% at short range to 11% at long range, which is the inverse of the crystal's electronic permittivity, and is half way between at 0.4 Å. In our tests DD-RSH-CAM gives Cu₂O its measured gap, but makes those of CuCl, CuBr and CuI 0.5 to 0.8 eV too wide.", "With r²SCAN, VASP also relaxed the states that are stable or nearly so in a larger supercell, of 96 atoms whose images lie 13.5 Å apart, and corrected them likewise. That changed their energies by +0.01 eV at 0. DD-RSH-CAM wasn't run in that cell, and its energies at those charges are given the same changes.", "The defect is neutral at every Fermi level, with no level found in the gap. No positive state was found to be stable in the gap. No negative state was found to be stable in the gap (though the crossing (0/−1) lies only 0.30 eV inside the conduction band).", "Counting from the valence-band top, the study from r²SCAN's energies, in HSE06's gap of 1.1 eV, has no level in the gap.", "At a charge of 0, its 2 nearest Cu (at first 2.34 Å away) move about 0.5 Å outwards, and its 2 nearest In (at first 2.46 Å away) move about 0.45 Å inwards.", "The defect's own relaxation in DD-RSH-CAM gained 0.06 eV at 0, 0.11 eV at −1 and 0.11 eV at −2.", "Another form of this crystal is 1 meV per atom lower, so this one may be unstable to a distortion that this supercell can't hold."]}, "run_times": {"this_property": ["Our DFT code, r²SCAN DFPT permittivity and Born charges with their ground state (4 atoms, 490 k-points, 5,415-point k-mesh for the density and further k-points of its own for the field's response): 59 s on 4 vCPUs (AMD EPYC).", "Our DFT code, RPA@r²SCAN dielectric matrix at one q-point with its ground state (4 atoms, 4 k-points, 762 empty bands, 150 eV screening cutoff): 6 s on 4 vCPUs (AMD EPYC).", "Our DFT code, DD-RSH-CAM single point (4 atoms, 245 k-points): 38 s on 16 vCPUs (AMD EPYC).", "Our DFT code, DD-RSH-CAM's screened stand-in single point with band energies (4 atoms, 245 k-points, bands at 4 k-points): 56 s on 16 vCPUs (AMD EPYC).", "Our DFT code, r²SCAN single point (4 atoms, 96 k-points): 11 s on 4 vCPUs (AMD EPYC 7R43).", "Our DFT code, HSE06 single point with band energies (4 atoms, 245 k-points, bands at 4 k-points): 37 s on 16 vCPUs (AMD EPYC).", "Our DFT code, r²SCAN single point with band energies (4 atoms, 216 k-points, bands at 4 k-points): 7 s on 4 vCPUs (AMD EPYC).", "Our DFT code, r²SCAN DFPT Γ-point phonons, permittivity and Born charges with their ground state (4 atoms, 490 k-points, 5,415-point k-mesh for the density and further k-points of its own for the field's response): 2.0 min on 4 vCPUs (Intel Xeon Platinum 8488C).", "pydefect, finite-size charge corrections, 13 runs: 2 to 3 s each on 4 vCPUs (Intel Xeon), summing to 32 s.", "Its runs, timed or not, include those on the perfect crystal, and the semilocal search for the defect's structures."]}}